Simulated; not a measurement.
{"formula": "Rb3ScCr2S6", "space_group": "C2/m", "property": "relaxed structure and formation energy", "method": {"name": "r²SCAN", "program": "dft", "known_error": "On compounds other than oxides and halides in our tests, it missed measured formation enthalpies by 0.06 eV per atom and volumes by 1.6% on average. Its competing phases and elements may have used any of our builds. Put on one zero, their energies agreed within 0.13 meV per atom in nine of ten, but about one magnetic run in fifty ended in another state."}, "notes": ["A learned potential took the relaxation's first steps, and DFT finished it. No distortion of lower symmetry was looked for, except any that an order of spins or orbitals brings, so the crystal may be unstable against one.", "The hull is built from a list of measured and predicted phases of these elements, in the same method. Most of those were relaxed by a learned potential and then loosely by DFT, which in a few left the potential's cell as it was.", "In our tests the cohesive energies of 22 transition metals missed by 0.4 eV per atom on average, and a compound carries its elements' errors in proportion.", "A label such as Rb1 counts that element's sites, in the structure's order.", "Our list of phases has no other structure of this formula, so none was compared.", "r²SCAN can choose the wrong magnetic order, or give one to a crystal that really has none."], "caution": "Some of these results are doubtful; see the notes after them.", "values": {"formation_energy_eV_per_atom": -1.455, "energy_above_hull_meV_per_atom": 20, "cohesive_energy_eV_per_atom": 4.04, "band_gap_eV": 1.89, "gap_is_direct": false, "least_direct_gap_eV": 1.96, "density_g_per_cm3": 3.67, "volume_Å3_per_atom": 22.51, "magnetic_order": "ferromagnetic", "kind_of_order_is_decided_in_this_method": false, "net_moment_μB_per_formula_unit": 6.0, "dimensions_of_bonding": 3, "is_polar": false, "nearest_neighbours_Å": {"Cr–S": 2.48, "Sc–S": 2.59, "Rb–S": 3.2}, "neighbours": {"Rb1": "6 S (2 at 3.20 and 4 at 3.28 Å)", "Rb2": "6 S (2 at 3.21, 2 at 3.26 and 2 at 3.28 Å)", "Sc": "6 S (2 at 2.59 and 4 at 2.60 Å) [ScS₆ octahedron, angles 83 to 97°]", "Cr": "6 S at 2.48 Å [CrS₆ octahedron, angles 82 to 95°]", "S1": "2 Cr at 2.48 Å, 1 Sc at 2.59 Å and 3 Rb (1 at 3.20 and 2 at 3.26 Å)", "S2": "2 Cr at 2.48 Å, 1 Sc at 2.60 Å and 3 Rb (1 at 3.21 and 2 at 3.28 Å)"}, "shortest_distances_of_other_pairs_Å": {"Rb–Rb": 3.64, "Sc–Cr": 3.72, "Cr–Cr": 3.72}, "lowest_mixture_of_other_formulas": [{"formula": "RbCrS2", "space_group": "R-3m", "share_of_atoms": 0.667, "formation_energy_eV_per_atom": -1.215, "structure_is_by_analogy": true}, {"formula": "RbScS2", "space_group": "R-3m", "share_of_atoms": 0.333, "formation_energy_eV_per_atom": -1.994}], "energy_above_that_mixture_meV_per_atom": 20}, "structure": {"cell": {"a": 6.452, "b": 11.174, "c": 7.798, "beta": 106.04}, "sites": [["Rb", "2a", 0, 0, 0], ["Rb", "4g", 0, 0.3369, 0], ["Sc", "2d", 0, 0.5, 0.5], ["Cr", "4h", 0, 0.1668, 0.5], ["S", "4i", 0.2105, 0, 0.6739], ["S", "8j", 0.2323, 0.3262, 0.6753]], "relaxed_in": "r²SCAN", "before_relaxation": {"source": "a calculated one from the Alexandria database", "space_group": "C2/m", "cell": {"a": 6.49, "b": 11.228, "c": 7.794, "beta": 106.12}, "sites": [["Rb", "2a", 0, 0, 0], ["Rb", "4g", 0, 0.3364, 0], ["Sc", "2d", 0, 0.5, 0.5], ["Cr", "4h", 0, 0.1667, 0.5], ["S", "4i", 0.2091, 0, 0.6728], ["S", "8j", 0.2324, 0.3257, 0.6739]]}}, "notes_on_the_results": {"notes": ["Another state ties with parallel spins, which are shown by convention.", "Through its 6 S, Sc shares edges with 6 Cr. Through its 6 S, Cr shares edges with 3 Sc and 3 Cr. That count leaves out Rb.", "The formation energy is relative to bcc Rb, hcp Sc (ferromagnetic in r²SCAN, unlike the real metal; the moments lower that metal by about 40 meV per Sc atom), antiferromagnetic bcc Cr and orthorhombic S₈.", "The magnetic order is undecided, since the lowest states are too close to rank with confidence.", "The gap depends on the order: in r²SCAN and on the same k-points, another state, with opposed spins and no net moment, has a gap that is 0.11 eV wider.", "The band gap is indirect, from the zone-boundary point k = (0, 1, 0) to a point near k = (0.24, 0.92, 0.15). Both edges of the gap belong to the majority spin. The least direct gap within one spin lies at a point near k = (0, 0.64, 0). Here k is in the reciprocal axes of the conventional cell.", "Without a U, the gap in r²SCAN of a compound with moments on an open d shell can be several times too narrow."]}, "run_times": {"relaxation_and_ground_state": ["The learned potential PET-OMat, first guess at the structure, which DFT may not use (12 atoms): 8 s on 4 vCPUs (Intel Xeon).", "r²SCAN single point, 15 runs: from 13 s (12 atoms, 3×3×3 k-mesh, light settings) to 69 s (24 atoms, 12 k-points, spin-polarised, light settings) on 4 vCPUs (Intel Xeon), summing to 7.3 min.", "r²SCAN single point, 6 runs (spin-polarised): from 13 s (24 atoms, 18 k-points, light settings) to 38 s (24 atoms, 96 k-points) on 16 vCPUs (Intel Xeon), summing to 2.2 min.", "r²SCAN relaxation (12 atoms, 36 k-points, spin-polarised, 5 steps): 14 s on 16 vCPUs (Intel Xeon).", "r²SCAN single point with band energies, 3 runs (12 atoms, 192 k-points, spin-polarised): from 18 s (bands at 26 k-points) to 32 s (bands at 61 k-points) on 16 vCPUs (Intel Xeon), summing to 70 s.", "Together these used 87 vCPU-minutes."]}}